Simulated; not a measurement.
{"formula": "Mg2Sn2As3P", "space_group": "C2", "property": "surface energy and band edges", "of": {"face": "(0 0 1)", "terminations": ["half a plane of As, with Mg at 0.73 Å beneath it as cut", "half a plane of As, with Mg at 0.73 Å beneath it as cut"]}, "method": {"name": "r²SCAN+rVV10 on a slab, with HSE06 for the band edges that are marked so", "program": "dft", "known_error": "In our tests on ten faces, ionisation energies were on average 0.4 eV off in HSE06 and 0.8 in r²SCAN, and up to 1.1 and 1.7 too low (MgO), and seven faces' affinities 0.3 and 0.4 eV off on average, and up to 0.9 and 1.2; the surface energy is untested."}, "notes": ["The band edges are the crystal's own, and leave out the face's states in the gap, which either side may hold.", "The cut leaves half of one plane on each side, and a face that ends in a whole plane can have very different values.", "The cut breaks 7.5 Mg–As (2.61 Å) and 2.5 Sn–As (2.61 Å) bonds per nm², for the two new faces together.", "The slab's two sides end in the same planes, but their atoms may lie differently, so its energy and stress are their means, and any pair of numbers has one for each.", "The slab is bare and stoichiometric. A learned potential (PET-OMat) chose its cut and starting positions, from which r²SCAN+rVV10 relaxed it, with its middle held. A reconstruction may have been missed.", "The values leave out spin–orbit coupling.", "The remaining notes are on the crystal's structure and ground state.", "The gap in r²SCAN+rVV10 is typically 20 to 30% too narrow, by our tests."], "caution": "Some of these results are doubtful; see the notes after them.", "values": {"mean_surface_energy_J_per_m2": 0.87, "ionisation_energy_eV": [4.83, 4.79], "electron_affinity_eV": [3.65, 3.61], "ionisation_energy_hse06_eV": [4.99, 4.95], "electron_affinity_hse06_eV": [3.5, 3.46], "empty_surface_states_below_conduction_bottom_eV": 0.34, "mean_tensile_surface_stress_averaged_over_directions_N_per_m": 2.0, "outer_atoms_move_out_from_slab_middle_A": [{"As": -0.27}, {"As": -0.22}]}, "structure": {"cell": {"a": 13.186, "b": 6.044, "c": 6.004, "beta": 116.86}, "sites": [["Mg", "4c", 0.121, 0, 0.8629], ["Sn", "4c", 0.1242, 0.5105, 0.3777], ["As", "2a", 0, 0.2578, 0], ["As", "4c", 0.2502, 0.2579, 0.7533], ["P", "2b", 0, 0.7493, 0.5]], "relaxed_in": "r²SCAN+rVV10", "starting_structure": "a calculated one from the Open Quantum Materials Database", "slab": {"atoms": 64, "thickness_A": 21.4, "surface_cell": {"a": 7.25, "b": 11.21, "gamma": 101.4}}}, "ground_state": {"method": "r²SCAN+rVV10", "program": "dft", "energy_above_hull_meV_per_atom": 2, "magnetic_order": "none"}, "notes_on_the_results": {"notes": ["Relaxing forms new As–As bonds of 2.52 Å.", "It moves As atoms by up to 1.1 Å, so the values are of a face that has rearranged, and may no longer end as it was cut.", "Another cut of this face gives 0.99 J/m², as the mean of its two sides.", "Another cut of this face gives 0.88 J/m²."]}, "run_times": {"this_property": ["The learned potential PET-OMat, first guess at the structure, which DFT may not use (8 atoms): 8 s on 4 vCPUs (Intel Xeon).", "The learned potential PET-OMat, screening and relaxations of candidate slabs, 4 runs (at most 128 atoms): from 46 s (1 face) to 2.6 min (15 faces) on 16 vCPUs, summing to 5.1 min.", "r²SCAN+rVV10 single point, 31 runs: from 7 s (16 atoms, 30 k-points) to 4.8 min (64 atoms, 40 k-points, cell with vacuum) on 16 vCPUs (Intel Xeon), summing to 44 min.", "r²SCAN+rVV10 single point, 8 runs: from 13 s (8 atoms, 63 k-points) to 2.2 min (48 atoms, 15 k-points, cell with vacuum) on 4 vCPUs (Intel Xeon), summing to 5.8 min.", "r²SCAN+rVV10 relaxation in a fixed cell (48 atoms, 6 k-points, cell with vacuum, 6 steps): 2.5 min on 4 vCPUs (Intel Xeon 6975P-C).", "r²SCAN+rVV10 relaxation in a fixed cell, 10 runs (cell with vacuum): from 57 s (24 atoms, 9 k-points, 10 steps) to 3.5 min (64 atoms, 8 k-points, 7 steps) on 16 vCPUs (Intel Xeon), summing to 16 min.", "r²SCAN+rVV10 single point with band energies, 4 runs (64 atoms, cell with vacuum): from 2.7 min (8 k-points, bands at 14 k-points) to 4.0 min (12 k-points, bands at 17 k-points) on 16 vCPUs (Intel Xeon), summing to 14 min.", "r²SCAN+rVV10 single point with band energies, 2 runs (8 atoms, bands at 1 k-point): 9 s (32 k-points) and 13 s (75 k-points) on 4 vCPUs (Intel Xeon).", "HSE06 single point with band energies (8 atoms, 75 k-points, bands at 3 k-points): 33 s on 16 vCPUs (AMD EPYC).", "HSE06 single point, 5 runs (cell with vacuum): from 1.7 min (48 atoms, 2 k-points) to 5.6 min (48 atoms, 6 k-points) on 16 vCPUs (Intel Xeon), summing to 18 min.", "Together these used 26 vCPU-hours.", "These runs were for 7 cuts of its faces together."]}}